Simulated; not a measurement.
{"material": "amorphous Zr₅₀Bi₃₉Nb₁₁ oxide", "nominal_atomic_percent": {"Bi": 13.64, "Nb": 3.85, "O": 65.03, "Zr": 17.48}, "how_its_cells_were_made": "The learned potential PET-MAD-S 1.6 cooled 6 melts of about 103 atoms (starting temperature 4000 to 4500 K) at 89 to 99 K/ps, with its pressure corrected to DFT's, to 45% of their starting temperature, and then to 300 K in a few ps. VASP, in r²SCAN+rVV10 without spin, then relaxed each glass's atoms and volume at 0 K. Springs kept the hot anions from pairing. So fast a quench leaves more disorder than a real glass has, and the composition may really crystallise or unmix.", "cell": "Number 3 of 6. One cell's values scatter about the glass's.", "atoms_in_the_cell": {"Bi": 14, "Nb": 4, "O": 67, "Zr": 18}, "structure": {"method": "A learned potential's quench, last relaxed in r²SCAN+rVV10 by our DFT code.", "cubic_cell_side_angstrom": 11.366, "positions_angstrom": {"Bi": [[10.01, 9.05, 8.28], [10.27, 2.47, 8.66], [8.36, 7.95, 0.07], [0.16, 7.21, 2.01], [5.69, 6.66, 7.17], [4.51, 1.2, 3.88], [3.49, 9.02, 1.71], [1.73, 3.65, 4.43], [8.86, 6.02, 4.49], [1.42, 0.64, 2.0], [10.69, 1.14, 5.17], [7.61, 2.32, 2.62], [10.92, 3.82, 1.73], [7.23, 4.23, 10.43]], "Nb": [[2.59, 7.27, 4.8], [9.5, 0.39, 11.13], [4.69, 9.37, 9.9], [8.7, 5.67, 8.06]], "O": [[4.1, 8.07, 3.59], [2.76, 3.39, 10.62], [10.26, 6.72, 8.04], [6.08, 0.9, 2.27], [2.85, 8.62, 10.29], [8.72, 1.43, 6.43], [2.12, 0.32, 10.1], [4.52, 10.9, 8.52], [6.8, 10.73, 7.04], [8.49, 8.37, 9.43], [9.2, 5.55, 10.11], [1.53, 8.67, 3.97], [1.71, 6.91, 6.48], [2.02, 6.1, 9.28], [6.45, 10.13, 10.09], [5.54, 10.67, 4.7], [3.65, 1.91, 1.2], [7.65, 4.24, 4.35], [5.77, 1.33, 10.46], [5.83, 8.42, 5.83], [6.75, 1.83, 4.71], [3.1, 10.78, 2.96], [4.1, 4.83, 8.47], [3.0, 9.08, 6.02], [6.09, 4.57, 6.41], [9.6, 10.6, 5.17], [8.33, 10.03, 0.74], [0.87, 11.33, 6.31], [7.85, 6.83, 6.82], [0.97, 2.0, 8.29], [2.41, 3.64, 6.8], [6.89, 5.8, 9.07], [8.12, 3.63, 8.48], [11.03, 3.27, 3.89], [7.99, 1.18, 0.62], [10.08, 5.62, 2.6], [2.02, 1.44, 4.08], [4.26, 8.39, 8.16], [10.48, 0.02, 1.33], [10.43, 1.99, 10.75], [1.41, 9.95, 1.02], [6.83, 6.7, 3.8], [6.12, 2.13, 7.47], [4.94, 4.24, 2.55], [5.16, 4.59, 11.06], [3.15, 5.99, 0.62], [0.23, 11.02, 3.61], [8.91, 0.95, 3.5], [10.47, 7.72, 0.11], [1.72, 9.97, 8.28], [3.57, 2.08, 8.54], [9.2, 4.54, 6.51], [3.49, 0.27, 6.09], [1.71, 3.71, 2.16], [9.95, 8.34, 2.86], [7.75, 9.81, 3.72], [4.31, 10.66, 0.03], [10.57, 10.44, 10.0], [1.74, 6.01, 3.78], [0.32, 5.37, 0.43], [4.24, 6.13, 5.28], [0.01, 4.33, 9.02], [5.72, 9.43, 1.87], [0.42, 8.17, 9.29], [5.31, 7.7, 10.54], [4.39, 3.28, 5.0], [8.48, 0.59, 9.37]], "Zr": [[7.64, 3.12, 6.3], [2.03, 3.9, 8.75], [6.62, 0.55, 8.72], [3.47, 4.04, 1.16], [1.17, 9.9, 10.41], [6.4, 11.03, 0.7], [4.04, 6.09, 10.27], [9.66, 10.26, 2.98], [2.19, 8.0, 8.06], [4.44, 3.36, 7.06], [6.09, 8.64, 3.81], [5.53, 4.93, 4.28], [4.8, 10.04, 6.58], [7.62, 11.32, 5.21], [1.97, 10.52, 4.82], [11.22, 6.19, 10.03], [3.74, 1.46, 10.62], [2.24, 0.53, 7.84]]}}, "density": {"method": "The volume that VASP's r²SCAN+rVV10 gave after the learned potential's quench.", "known_error": "It was 4% from the measured density (root mean square) in 45 oxide glasses and dense films.", "g_per_cm3": 6.8}, "thermal_conductivity": {"method": "Calculated by the harmonic theory of Allen and Feldman, in r²SCAN+rVV10 without spin, by our plane-wave PAW DFT code. That relaxed the cell's atoms again at its volume, to 0.003 eV/Å, and found its force constants by perturbation theory, at 500 eV and Γ. They were interpolated to 4×4×4 wavevectors, with the long-ranged forces of the Born charges. A mode's diffusivity sums its couplings to the others by the heat flux, and we gave that sum's delta function a Gaussian's standard deviation of 0.99 meV, which is four spacings of the lower half of the modes. The modes have Bose–Einstein statistics, and the structure is frozen at every temperature. Anharmonicity, the long free paths of sound waves, any electrons' heat and a film's interfaces are left out.", "known_error": "It usually reads low, and it failed its check on films. For about 55 bulk oxide glasses at room temperature, it gave a median 0.8 of the measured value, and 0.65 to 1.1 for eight in ten. About a quarter of those were measured as diffusivities, which we multiplied by our own heat capacities. For 19 oxide and nitride films the median was 0.8 too, but that range was 0.5 to 1.6, and it predicted the changes between one laboratory's films no better than assuming none. In–Zn and In–Ga–Zn oxides read 0.45 to 0.75, and no oxide of Hf or Zr could be checked. Other temperatures are nearly unchecked, and the cold values can be much lower still, as Si₃N₄'s was at 100 K.", "at_300_k_w_per_m_k": 0.692, "along_x_y_and_z_at_300_k_w_per_m_k": [0.69, 0.694, 0.691], "by_temperature_w_per_m_k": {"100 K": 0.321, "150 K": 0.462, "200 K": 0.567, "250 K": 0.64, "300 K": 0.692, "400 K": 0.755, "500 K": 0.789, "600 K": 0.809}}, "dielectric_response": {"method": "Perturbation theory in r²SCAN+rVV10 by our DFT code, on a shifted 2×2×2 mesh, with the ions' part from the harmonic modes at Γ. One soft mode can dominate that part in a cell.", "known_error": "These weren't themselves checked against measurements. In 356 oxide cells both constants were a median 2% above those of a method in VASP, whose static constant erred by about 25% against measured oxides. That one was 1.6 to 1.8 times too high for five of nine films with much La or Zr, and only 0.4 to 0.6 of the four highest measured constants, those of Nb₂O₅, SrTa₂O₆, LaLuO₃ and a bismuth borate.", "electronic_dielectric_constant": 5.05, "static_dielectric_constant": 26.5, "mean_born_charges_e": {"Bi": 4.24, "Nb": 5.95, "O": -2.63, "Zr": 5.18}}, "run_times": ["r²SCAN+rVV10 relaxation, perturbation theory with a field and Allen–Feldman sums in our DFT code (103 atoms): 587 s on 16 vCPUs (AMD EPYC)."]}